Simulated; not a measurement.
{"formula": "InMoS2", "space_group": "P6_3/mmc", "property": "relaxed structure and formation energy", "method": {"name": "r²SCAN+rVV10", "program": "dft", "known_error": "On layered crystals in our tests, it missed measured formation enthalpies by 0.08 eV per atom and volumes by 1.9% on average. Its competing phases and elements may have used any of our builds. Put on one zero, their energies agreed within 0.13 meV per atom in nine of ten, but about one magnetic run in fifty ended in another state."}, "notes": ["A learned potential took the relaxation's first steps, and DFT finished it. No distortion of lower symmetry was looked for, except any that an order of spins or orbitals brings, so the crystal may be unstable against one.", "The hull is built from a list of measured and predicted phases of these elements, in the same method. Most of those were relaxed by a learned potential and then loosely by DFT, which in a few left the potential's cell as it was.", "In our tests the cohesive energies of 22 transition metals missed by 0.4 eV per atom on average, and a compound carries its elements' errors in proportion.", "The states at the Fermi level are averaged over about 0.1 eV.", "The formation energy is relative to fcc In, bcc Mo and orthorhombic S₈.", "Our list of phases has no other structure of this formula, so none was compared."], "structure": {"cell": {"a": 3.18, "c": 18.183}, "sites": [["In", "2a", 0, 0, 0], ["Mo", "2b", 0, 0, 0.25], ["S", "4f", "1/3", "2/3", 0.1636]], "relaxed_in": "r²SCAN+rVV10", "before_relaxation": {"source": "a calculated one from the Alexandria database", "space_group": "P6_3/mmc", "cell": {"a": 3.204, "c": 18.486}, "sites": [["In", "2a", 0, 0, 0], ["Mo", "2b", 0, 0, 0.25], ["S", "4f", "1/3", "2/3", 0.1647]]}}, "values": {"formation_energy_eV_per_atom": -0.669, "energy_above_hull_meV_per_atom": 77, "cohesive_energy_eV_per_atom": 4.37, "band_gap_eV": 0.0, "states_at_fermi_level_per_eV_per_atom": 0.39, "unenhanced_sommerfeld_coefficient_mJ_per_K2_per_mol_of_atoms": 0.92, "density_g_per_cm3": 5.73, "volume_Å3_per_atom": 19.9, "magnetic_order": "none", "dimensions_of_bonding": 2, "is_polar": false, "nearest_neighbours_Å": {"Mo–S": 2.42, "In–In": 3.18}, "neighbours": {"In": "6 In at 3.18 Å", "Mo": "6 S at 2.42 Å and 6 Mo at 3.18 Å [MoS₆ trigonal prism]", "S": "3 Mo at 2.42 Å"}, "lowest_mixture_of_other_formulas": [{"formula": "MoS2", "space_group": "P6_3/mmc", "share_of_atoms": 0.625, "formation_energy_eV_per_atom": -0.991, "structure_is_from": "the Materials Project"}, {"formula": "MoIn4", "space_group": "Im-3m", "share_of_atoms": 0.208, "formation_energy_eV_per_atom": -0.037, "structure_is_from": "Alexandria"}, {"formula": "InS", "space_group": "Pnnm", "share_of_atoms": 0.167, "formation_energy_eV_per_atom": -0.706, "structure_is_from": "the Materials Project"}], "energy_above_that_mixture_meV_per_atom": 77}, "notes_on_the_results": {"notes": ["Through its 6 S, Mo shares edges with 6 Mo. That count leaves out In.", "The strongest bonds, judged by their lengths, form layers, and the shortest contact between those is In–S at 3.50 Å.", "The relaxed crystal is itself among the listed phases, one from the Materials Project, and the Materials Project or the COD lists a sample in its space group.", "No lower state came from starting with parallel or opposed spins."]}, "run_times": {"relaxation_and_ground_state": ["The learned potential PET-MAD, first guess at the structure, which DFT may not use (8 atoms): 11 s on 4 vCPUs (AMD EPYC).", "r²SCAN+rVV10 single point, 7 runs (8 atoms): from 6 s (242 k-points, light settings) to 12 s (98 k-points, spin-polarised) on 4 vCPUs (AMD EPYC), summing to 60 s.", "r²SCAN+rVV10 single point, 3 runs (spin-polarised, light settings): from 9 s (16 atoms, 144 k-points) to 22 s (32 atoms, 72 k-points) on 16 vCPUs, summing to 40 s.", "r²SCAN+rVV10 relaxation, 2 runs (8 atoms): 11 s (288 k-points, 7 steps) and 12 s (768 k-points, 5 steps) on 16 vCPUs (AMD EPYC).", "r²SCAN+rVV10 single point with band energies (8 atoms, 432 k-points, bands at 153 k-points): 7 s on 16 vCPUs (Intel Xeon).", "Together these used 23 vCPU-minutes."]}}